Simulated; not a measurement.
{"formula": "EuF3", "space_group": "Pnma", "property": "phonon spectrum", "method": {"name": "harmonic phonons by finite displacements in r²SCAN", "program": "The DFT code for the forces and phonopy 4.13 for the interpolation, with our own scripts for the force constants and sums", "known_error": "In our tests of r²SCAN on magnetic insulators, mostly with a U, the highest optical frequency at Γ, without any longitudinal shift, was typically 1% from the measured one and at worst 35% (17 crystals), and the entropy, which lacks the spins' part, up to 22% too low (4)."}, "notes": ["The force constants are from frozen waves at 8 distinct wavevectors, on a superlattice that is at least 8 Å across.", "Its magnetic state has less symmetry than its space group, as has any distortion that comes with it, which can split modes, and where it makes two kinds of one named point, the softer is listed.", "The LO–TO splitting is from Born charges and ε∞ found by perturbation theory with PBEsol+U, on the crystal as relaxed in PBEsol+U, with a U of 8.8 eV on Eu, so the longitudinal modes and the highest frequency are less sure than the rest.", "The optical frequencies at Γ are without the shift of the longitudinal modes.", "On a superlattice under 10 Å across the displacements may be off by 5% or more, since it has few of the long waves on which they rest.", "The sums over the modes are given whether or not the crystal survives to each temperature, and leave out anharmonicity, thermal expansion and the spins' part.", "An instability between the calculated wavevectors could be missed, as could a weak one to a uniform strain.", "The Debye temperature is that of a Debye spectrum with the same mean frequency, and can lie far from the usual one, which rests on the sound waves.", "The dispersion's lines are in the reciprocal axes of the conventional cell, and run from Γ up to the wave that doubles the primitive cell. A point with * is interpolated, which is least sure for the lowest branches, and can make a real mode imaginary. At ζ = 0 the longitudinal modes have their shift for that direction. On a superlattice under 10 Å across, a low mode with * can be off by half or more, as one was in our test of HfVGe. The moments make some equivalent directions unlike. Each line is only one of those, and its indices don't say which.", "Wavevectors q are in the reciprocal axes of the conventional cell.", "The remaining notes are on the crystal's structure and ground state.", "r²SCAN puts Eu's filled 4f levels too high, which narrows the gap of a compound of divalent Eu or closes it, and its volume can be 5% too small. It also binds trivalent Eu too weakly, by about 0.6 eV for each Eu atom beyond its usual error, in our test against measurement.", "Beside the open 4f shell of trivalent Ce, Eu or Yb, the gap in r²SCAN usually opens at the 4f levels, and was 4 to 8 times too narrow in our tests on five oxides.", "r²SCAN can choose the wrong magnetic order, or give one to a crystal that really has none."], "caution": "The crystal's structure or ground state is in some doubt; see the notes after the results.", "structure": {"cell": {"a": 6.64, "b": 7.017, "c": 4.368}, "sites": [["Eu", "4c", 0.133, 0.25, 0.0642], ["F", "4c", 0.4817, 0.25, 0.9267], ["F", "8d", 0.1652, 0.5657, 0.8961]], "relaxed_in": "r²SCAN", "starting_structure": "a measured one from the Crystallography Open Database"}, "values": {"has_imaginary_modes": false, "highest_frequency_cm-1": 481, "optical_frequencies_at_gamma_cm-1": [78, 85, 106, 117, 117, 123, 125, 128, 150, 159, 171, 180, 188, 197, 202, 205, 207, 217, 223, 234, 235, 240, 243, 254, 263, 275, 287, 298, 313, 314, 314, 317, 321, 326, 333, 336, 347, 362, 363, 377, 381, 408, 411, 463, 479], "highest_longitudinal_frequency_at_gamma_cm-1": 481, "frequencies_at_zone_boundary_cm-1": {"q = (0, 1/2, 0)": [60, 60, 61, 61, 107, 107, 116, 116, 120, 120, 141, 141, 149, 149, 168, 168, 213, 213, 219, 219, 222, 222, 236, 236, 243, 243, 252, 252, 286, 286, 302, 302, 324, 324, 329, 329, 334, 334, 356, 356, 372, 372, 380, 380, 447, 447, 468, 468], "q = (1/2, 0, 0)": [67, 67, 69, 69, 87, 87, 121, 121, 128, 128, 150, 150, 160, 160, 168, 168, 192, 192, 206, 206, 213, 213, 260, 260, 263, 263, 269, 269, 274, 274, 308, 308, 311, 311, 318, 318, 338, 338, 340, 340, 375, 375, 398, 398, 425, 425, 476, 476], "q = (0, 1/2, 1/2)": [71, 76, 104, 110, 118, 124, 139, 144, 146, 147, 155, 155, 158, 162, 167, 169, 183, 186, 198, 198, 223, 227, 228, 229, 249, 249, 252, 252, 276, 276, 283, 285, 309, 315, 316, 316, 335, 340, 350, 352, 380, 382, 393, 395, 436, 442, 460, 465], "q = (1/2, 1/2, 0)": [76, 76, 78, 78, 104, 104, 109, 109, 138, 138, 139, 139, 168, 168, 169, 169, 185, 185, 187, 187, 233, 233, 233, 233, 266, 266, 268, 268, 292, 292, 295, 295, 312, 312, 313, 313, 348, 348, 349, 349, 376, 376, 382, 382, 456, 456, 458, 458], "q = (1/2, 0, 1/2)": [86, 86, 91, 91, 95, 95, 127, 127, 160, 160, 166, 166, 169, 169, 171, 171, 197, 197, 198, 198, 206, 206, 224, 224, 242, 242, 272, 272, 277, 277, 299, 299, 306, 306, 315, 315, 332, 332, 340, 340, 378, 378, 382, 382, 452, 452, 463, 463], "q = (0, 0, 1/2)": [87, 87, 89, 89, 116, 116, 133, 133, 140, 140, 165, 165, 168, 168, 173, 173, 177, 177, 209, 209, 213, 213, 242, 242, 246, 246, 260, 260, 262, 262, 295, 295, 304, 304, 325, 325, 331, 331, 342, 342, 378, 378, 382, 382, 444, 444, 471, 471], "q = (1/2, 1/2, 1/2)": [91, 91, 93, 93, 121, 121, 125, 125, 142, 142, 144, 144, 172, 172, 176, 176, 200, 200, 201, 201, 214, 214, 216, 216, 258, 258, 260, 260, 279, 279, 287, 287, 312, 312, 316, 316, 333, 333, 333, 333, 396, 396, 399, 399, 445, 445, 450, 450]}, "dispersion_cm-1": {"(ζ, 0, 0)": {"ζ = 0": [0, 0, 0, 78, 85, 106, 117, 118, 123, 125, 128, 150, 159, 171, 180, 188, 197, 202, 205, 207, 223, 234, 235, 240, 243, 253, 263, 275, 287, 291, 313, 314, 314, 317, 321, 326, 333, 336, 347, 348, 362, 377, 381, 408, 411, 438, 472, 479], "ζ = 1/4*": [35, 37, 66, 84, 85, 98, 102, 118, 123, 128, 133, 151, 165, 174, 182, 183, 190, 194, 196, 208, 220, 222, 242, 249, 256, 260, 267, 271, 283, 284, 311, 311, 312, 316, 317, 326, 332, 334, 344, 346, 367, 380, 385, 406, 415, 434, 473, 478], "ζ = 1/2": [67, 67, 69, 69, 87, 87, 121, 121, 128, 128, 150, 150, 160, 160, 168, 168, 192, 192, 206, 206, 213, 213, 260, 260, 263, 263, 269, 269, 274, 274, 308, 308, 311, 311, 318, 318, 338, 338, 340, 340, 375, 375, 398, 398, 425, 425, 476, 476]}, "(0, ζ, 0)": {"ζ = 0": [0, 0, 0, 78, 85, 106, 117, 117, 123, 125, 129, 150, 159, 171, 180, 197, 202, 205, 207, 217, 222, 226, 235, 236, 240, 243, 254, 263, 287, 298, 298, 313, 314, 314, 317, 321, 326, 333, 347, 362, 363, 377, 381, 408, 410, 463, 479, 481], "ζ = 1/4*": [32, 32, 67, 77, 79, 104, 114, 119, 122, 123, 133, 149, 157, 160, 170, 183, 209, 210, 217, 218, 222, 226, 232, 234, 242, 247, 252, 257, 288, 291, 293, 310, 315, 319, 324, 328, 328, 346, 349, 351, 361, 365, 394, 400, 417, 464, 470, 476], "ζ = 1/2": [60, 60, 61, 61, 107, 107, 116, 116, 120, 120, 141, 141, 149, 149, 168, 168, 213, 213, 219, 219, 222, 222, 236, 236, 243, 243, 252, 252, 286, 286, 302, 302, 324, 324, 329, 329, 334, 334, 356, 356, 372, 372, 380, 380, 447, 447, 468, 468]}, "(0, 0, ζ)": {"ζ = 0": [0, 0, 0, 78, 85, 106, 117, 117, 123, 125, 150, 159, 171, 172, 180, 188, 197, 202, 207, 211, 217, 225, 235, 240, 243, 254, 263, 275, 280, 287, 298, 313, 314, 317, 321, 326, 333, 336, 347, 362, 363, 374, 381, 400, 408, 454, 463, 479], "ζ = 1/4*": [50, 53, 86, 89, 100, 111, 126, 129, 133, 136, 139, 153, 164, 176, 184, 188, 194, 195, 202, 214, 217, 224, 231, 237, 238, 254, 255, 258, 271, 277, 305, 308, 309, 310, 318, 327, 337, 339, 343, 346, 363, 370, 383, 394, 428, 461, 466, 470], "ζ = 1/2": [87, 87, 89, 89, 116, 116, 133, 133, 140, 140, 165, 165, 168, 168, 173, 173, 177, 177, 209, 209, 213, 213, 242, 242, 246, 246, 260, 260, 262, 262, 295, 295, 304, 304, 325, 325, 331, 331, 342, 342, 378, 378, 382, 382, 444, 444, 471, 471]}}, "density_of_states": {"bin_width_cm-1": 25, "percent_of_modes": [0, 1, 3, 6, 6, 7, 8, 8, 8, 6, 7, 6, 9, 9, 3, 6, 1, 3, 5, 0]}, "mean_frequency_cm-1": 247, "mean_frequency_by_element_cm-1": {"Eu": 144, "F": 282}, "debye_temperature_of_the_mean_frequency_K": 474, "widest_gap_cm-1": 0, "zero_point_energy_meV_per_atom": 46.0, "vibrational_free_energy_meV_per_atom": {"50 K": 46, "100 K": 44, "200 K": 31, "298 K": 10, "600 K": -97, "1000 K": -296}, "vibrational_entropy_J_per_K_mol_atoms": {"50 K": 1.6, "100 K": 6.5, "200 K": 17.0, "298 K": 25.1, "600 K": 41.4, "1000 K": 53.8}, "isochoric_heat_capacity_J_per_K_mol_atoms": {"50 K": 3.8, "100 K": 10.9, "200 K": 18.9, "298 K": 21.8, "600 K": 24.1, "1000 K": 24.6}, "isochoric_specific_heat_at_298_K_J_per_g_K": 0.418, "mean_on_site_force_constant_N_per_m": {"Eu": 229, "F": 100}, "rms_displacement_along_one_axis_at_298_K_Å": {"Eu": 0.068, "F": 0.097}, "rms_displacement_along_one_axis_at_0_K_Å": {"Eu": 0.031, "F": 0.061}, "rms_displacement_by_axis_at_298_K_Å": {"Eu": {"a": 0.067, "b": 0.063, "c": 0.073}, "F": {"a": 0.093, "b": 0.097, "c": 0.1}}}, "measured": ["Measured: Debye temperature 283 K (from temperature dependence of Mössbauer spectra, 10-295 K, 151Eu Mössbauer spectroscopy).", "Measured: Debye temperature 283 K (from temperature dependence of Mössbauer spectral area, 10 to 295 K, 151Eu Mössbauer spectroscopy).", "Measured: heat capacity 99.6 J/(mol K) (orthorhombic, 298.15 K).", "Measured: heat capacity 99.6 J/(mol K), or 24.9 J/(K·mol of atoms) (orthorhombic, 298.15 K).", "Measured: standard entropy 107 J/(mol K) (orthorhombic, 298.15 K).", "Measured: standard entropy 108.8 J/(mol K) (orthorhombic, 298 K)."], "ground_state": {"method": "r²SCAN", "program": "dft", "energy_above_hull_meV_per_atom": 0, "magnetic_order": "ferromagnetic", "kind_of_order_is_decided_in_this_method": false}, "notes_on_the_results": {"notes": ["The zone's boundary is listed only where a wave doubles the cell. The softest mode there has 83% of its kinetic energy on Eu and 17% on F. Eu moves furthest.", "The spectrum has no gap wider than 6 cm⁻¹.", "The forces are those of its calculated ferromagnetic order at 0 K.", "The remaining notes are on the crystal's structure and ground state.", "Its Eu has a moment of about 6 μB, which marks it as trivalent, or nearly so. The real trivalent ion has no moment in its ground state, since its orbital moment, which is left out here, cancels its spin. r²SCAN also puts its one empty majority-spin 4f level at or just above the Fermi level, which closes any real gap or makes it far too narrow.", "The magnetic order is undecided, since the lowest states are too close to rank with confidence.", "The gap depends on the order: in r²SCAN and on the same k-points, another state, with opposed spins and no net moment, has a gap that is 0.08 eV wider.", "A distortion to a lower symmetry strains the crystal by up to 0.4% and shifts atoms by up to 0.03 Å, which is averaged out in the structure that is given."]}, "run_times": {"this_property": ["r²SCAN single point, 110 runs (spin-polarised): from 47 s (16 atoms, 320 k-points) to 4.8 min (32 atoms, 160 k-points) on 16 vCPUs, summing to 4.0 h.", "PBEsol+U single point, 2 runs (32 atoms, 24 k-points, spin-polarised): 35 to 66 s each on 4 vCPUs (AMD EPYC).", "PBEsol+U single point (16 atoms, 180 k-points, spin-polarised): 10 s on 16 vCPUs (AMD EPYC).", "PBEsol+U search for the lowest filling of the orbitals (32 atoms, 9 k-points, spin-polarised, light settings): 4.0 min on 4 vCPUs (AMD EPYC).", "PBEsol+U relaxation, 2 runs (32 atoms, spin-polarised): 36 s (24 k-points, 6 steps) and 81 s (90 k-points, 2 steps) on 16 vCPUs (AMD EPYC).", "PBEsol+U single point with band energies, 3 runs (16 atoms, 180 k-points, spin-polarised): from 12 s (bands at 10 k-points) to 21 s (bands at 103 k-points) on 16 vCPUs (AMD EPYC), summing to 48 s.", "PBEsol+U DFPT permittivity and Born charges with their ground state (16 atoms, 48 k-points, spin-polarised): 4.2 min on 16 vCPUs (AMD EPYC).", "phonopy, phonon spectrum and thermal properties from given force constants (16 atoms): 12 s on 4 vCPUs (Intel Xeon).", "phonopy, phonon density of states from given force constants (16 atoms): 5 s on 4 vCPUs (Intel Xeon).", "phonopy, phonon dispersion from given force constants (16 atoms): 1 s on 4 vCPUs (Intel Xeon).", "Together these used 66 vCPU-hours."]}}